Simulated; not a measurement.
{"material": "amorphous Sn₅₄Zn₄₆ oxide", "family": "amorphous oxide semiconductors", "design": {"base": "Sn", "second": "Zn", "second_percent": 46, "third": null, "third_percent": 0, "fourth": null, "fourth_percent": 0}, "nominal_atomic_percent": {"O": 60.63, "Sn": 21.26, "Zn": 18.11}, "method": "One cell of this glass, which learned potentials quenched from the melt and DFT then relaxed. One cell's values scatter about the glass's. Springs kept the hot anions from pairing. So fast a quench leaves more disorder than a real glass has, and the composition may really crystallise or unmix. VASP then calculated the cells in r²SCAN+rVV10 at one k-point, without spin. A cell counts as relaxed if no force is over 0.15 eV/Å. A learned potential proposes how the ions follow a strain or a field, and directions in which it slides are pinned. That can leave one cell's modulus a fifth too high. The moduli are Voigt's averages, an upper bound. Neighbours are counted within 1.32 times the cation's usual distance to its three nearest anions, and their means are over the cations. The mean bond length averages each kind of bond's median. The formation energy is from the elements' crystals and molecules, whose runs had their own cutoff and k-meshes, with no correction. The electrons' responses are plain r²SCAN's. ε∞ is from our DFT code, by perturbation theory on a 3×3×3 mesh, with the cells as VASP had relaxed them. The ions' part of κ is VASP's, with Born charges from a finite field at one k-point. The spectrum is VASP's, of independent electrons on a 3×3×3 mesh, with the empty bands raised by HSE06's shift. Tauc's line is fitted where α is 30,000 to 200,000 per cm, and no gap is given where it ends well below the cells' lowest transitions. The index is at 633 nm, from our DFT code's ε∞, with that spectrum's dispersion.", "check_against_measurements": {"summary": "Against measurements on dense films and bulk glasses of oxides and oxynitrides, this method's mean error, and its root-mean-square error in a change, were: density 1% low and 5% (45 cases); Young's modulus 18% low and 21% (29 cases); index 1% high and 3% (34 cases); dielectric constant κ 3% low and 37% (76 cases); Tauc gap 13% low and 23% (31 cases, and 1 with no value). Over amorphous materials of all sorts, they were 1% high and 2% for 50 bond lengths, and 1% high and 13% for 53 coordination numbers. No formation energy or thermal conductivity was compared. Those cases had ε∞ from VASP's finite field at one k-point, so the index and κ with our DFT code's ε∞ haven't been compared with measurements.", "properties": {"density": {"bar": "met", "least_change_taken_as_resolved": "12%"}, "Young's modulus": {"bar": "missed, with an error in a change of 21% (23% among films), against a bar of 11% and 64% for predicting no change", "least_change_taken_as_resolved": "26%"}, "refractive index": {"bar": "missed, with an error in a change of 4.1% among films, against a bar of 3.5% and 19% for predicting no change", "least_change_taken_as_resolved": "7%"}, "dielectric constant κ": {"bar": "missed, with an error in a change of 37% (45% among films), against a bar of 15% and 90% for predicting no change", "least_change_taken_as_resolved": "57%"}, "mean bond length": {"bar": "missed, with an error in a change of 2.7% among films, against a bar of 2% and 22% for predicting no change", "least_change_taken_as_resolved": "4%"}, "mean coordination number": {"bar": "missed, with an error in a change of 13% (15% among films), against a bar of 10% and 69% for predicting no change", "least_change_taken_as_resolved": "17%"}}}, "atoms_in_the_cell": {"O": 60, "Sn": 21, "Zn": 18}, "density_g_per_cm3": 6.313, "youngs_modulus_gpa": 111.084, "mean_coordination": 5.308, "mean_bond_length_angstrom": 2.045, "formation_energy_ev_per_atom": -1.674, "static_dielectric_constant": 15.01, "refractive_index": 2.144, "bulk_modulus_gpa": 102.669, "shear_modulus_gpa": 42.088, "electronic_dielectric_constant": 4.344, "hse06_gap_between_levels_at_gamma_ev": 2.22, "failures": [], "structure_from_the_learned_potential": {"cubic_cell_side_angstrom": 10.698, "positions_angstrom": {"O": [[6.077, 2.116, 4.359], [10.269, 10.42, 6.826], [9.706, 2.179, 5.758], [0.359, 7.136, 2.507], [8.212, 5.44, 8.807], [5.682, 7.988, 8.791], [4.949, 0.08, 6.578], [8.097, 7.706, 2.946], [10.198, 7.026, 10.158], [0.189, 2.213, 8.31], [10.589, 4.708, 6.692], [6.192, 5.126, 2.131], [9.887, 1.807, 2.98], [2.426, 6.023, 3.413], [1.0, 0.717, 1.439], [7.072, 3.005, 10.109], [5.406, 10.096, 3.356], [4.047, 3.506, 2.08], [8.023, 10.522, 3.924], [9.009, 0.787, 9.547], [10.178, 9.263, 0.978], [0.856, 4.953, 9.3], [1.504, 3.28, 3.164], [4.276, 2.775, 10.129], [3.43, 10.575, 0.52], [3.084, 0.988, 3.266], [4.861, 4.733, 4.696], [5.559, 7.381, 3.738], [9.869, 3.132, 0.254], [2.397, 4.346, 5.646], [9.154, 5.322, 1.261], [6.717, 8.227, 6.044], [1.637, 1.463, 5.753], [1.894, 2.655, 0.137], [8.033, 3.179, 7.357], [8.467, 8.691, 8.248], [0.343, 7.496, 5.381], [2.831, 3.279, 7.983], [1.163, 8.417, 7.751], [0.677, 10.36, 9.671], [4.908, 7.81, 0.995], [3.857, 7.01, 5.81], [3.125, 6.018, 8.563], [0.116, 10.335, 3.859], [2.482, 9.497, 5.43], [7.462, 2.974, 2.306], [3.197, 5.548, 0.47], [5.639, 5.47, 7.329], [9.779, 4.571, 3.933], [7.633, 0.357, 6.794], [7.761, 0.189, 1.32], [7.681, 7.527, 0.379], [5.463, 1.573, 1.314], [2.728, 0.434, 8.412], [7.435, 5.186, 5.136], [2.362, 7.93, 10.522], [5.438, 2.773, 7.495], [5.621, 5.234, 10.049], [2.552, 8.711, 2.513], [5.906, 0.232, 9.1]], "Sn": [[5.777, 3.657, 0.832], [6.704, 0.984, 2.833], [3.163, 4.219, 3.771], [4.327, 6.913, 9.952], [2.681, 4.203, 9.78], [1.123, 1.38, 3.61], [1.195, 3.184, 6.77], [8.982, 4.112, 5.758], [5.822, 6.421, 5.581], [9.383, 3.553, 2.239], [9.448, 7.411, 1.404], [6.613, 4.16, 8.498], [9.127, 1.411, 7.632], [0.271, 1.559, 10.292], [3.368, 1.73, 1.321], [9.728, 5.013, 10.019], [4.377, 1.43, 8.469], [6.394, 9.556, 7.6], [1.618, 9.615, 0.65], [6.487, 7.031, 1.929], [1.6, 10.399, 7.009]], "Zn": [[9.555, 9.488, 9.691], [2.103, 6.737, 1.576], [7.157, 1.01, 10.406], [3.604, 7.513, 3.898], [1.046, 8.683, 3.901], [6.251, 1.606, 6.136], [3.769, 4.931, 6.922], [2.146, 7.539, 6.329], [9.436, 10.61, 2.274], [1.258, 7.002, 9.155], [4.361, 9.499, 1.846], [6.443, 3.989, 3.825], [0.408, 5.963, 4.138], [7.495, 7.224, 9.186], [9.399, 0.319, 5.085], [6.981, 8.93, 4.205], [9.981, 8.36, 6.916], [4.034, 10.6, 4.758]]}}, "structure_relaxed_by_dft": {"cubic_cell_side_angstrom": 10.679, "positions_angstrom": {"O": [[6.048, 2.11, 4.346], [10.249, 10.406, 6.822], [9.726, 2.202, 5.762], [0.365, 7.106, 2.496], [8.201, 5.43, 8.78], [5.656, 7.984, 8.771], [4.936, 0.075, 6.565], [8.093, 7.693, 2.955], [10.168, 7.03, 10.134], [0.185, 2.214, 8.306], [10.553, 4.725, 6.721], [6.185, 5.115, 2.138], [9.868, 1.802, 2.98], [2.441, 6.035, 3.408], [1.018, 0.725, 1.446], [7.077, 3.011, 10.101], [5.396, 10.073, 3.347], [4.041, 3.508, 2.075], [8.004, 10.517, 3.925], [8.995, 0.78, 9.543], [10.177, 9.248, 0.99], [0.858, 4.947, 9.293], [1.502, 3.279, 3.125], [4.285, 2.793, 10.092], [3.431, 10.563, 0.507], [3.089, 0.999, 3.268], [4.84, 4.702, 4.726], [5.543, 7.362, 3.736], [9.865, 3.13, 0.261], [2.342, 4.351, 5.616], [9.142, 5.319, 1.26], [6.708, 8.217, 6.036], [1.648, 1.454, 5.735], [1.903, 2.638, 0.112], [8.02, 3.17, 7.351], [8.435, 8.678, 8.234], [0.314, 7.473, 5.368], [2.817, 3.249, 7.949], [1.154, 8.392, 7.726], [0.687, 10.335, 9.656], [4.905, 7.797, 0.991], [3.853, 7.007, 5.809], [3.129, 5.987, 8.532], [0.121, 10.317, 3.86], [2.477, 9.464, 5.399], [7.451, 2.957, 2.3], [3.193, 5.533, 0.469], [5.634, 5.466, 7.326], [9.77, 4.549, 3.94], [7.624, 0.357, 6.776], [7.742, 0.166, 1.317], [7.661, 7.52, 0.386], [5.448, 1.569, 1.3], [2.73, 0.399, 8.399], [7.422, 5.191, 5.122], [2.375, 7.919, 10.477], [5.431, 2.768, 7.483], [5.62, 5.237, 10.043], [2.534, 8.706, 2.487], [5.895, 0.233, 9.083]], "Sn": [[5.766, 3.654, 0.832], [6.685, 0.977, 2.823], [3.154, 4.224, 3.758], [4.311, 6.907, 9.928], [2.683, 4.194, 9.746], [1.125, 1.38, 3.602], [1.167, 3.173, 6.749], [8.962, 4.123, 5.765], [5.805, 6.414, 5.581], [9.364, 3.548, 2.237], [9.429, 7.404, 1.405], [6.599, 4.152, 8.489], [9.109, 1.405, 7.628], [0.266, 1.55, 10.278], [3.356, 1.73, 1.324], [9.709, 5.008, 9.998], [4.358, 1.429, 8.455], [6.387, 9.542, 7.587], [1.628, 9.592, 0.652], [6.476, 7.019, 1.937], [1.598, 10.363, 6.986]], "Zn": [[9.548, 9.454, 9.676], [2.098, 6.717, 1.562], [7.139, 1.006, 10.395], [3.595, 7.551, 3.899], [1.025, 8.654, 3.884], [6.242, 1.61, 6.12], [3.766, 4.889, 6.883], [2.128, 7.496, 6.308], [9.417, 10.587, 2.276], [1.253, 6.988, 9.123], [4.369, 9.485, 1.827], [6.424, 3.978, 3.823], [0.424, 5.935, 4.138], [7.464, 7.207, 9.175], [9.383, 0.332, 5.077], [6.981, 8.914, 4.206], [9.939, 8.334, 6.899], [4.03, 10.588, 4.75]]}}, "run_times": ["melt and quench on the learned potential PET-MAD-S 1.6, 2 runs (99 atoms): 8,709 to 11,891 s each on 4 vCPUs (AMD EPYC).", "r²SCAN response to a field in our DFT code, 4 runs (99 atoms): 26 to 34 s each on one H100."]}